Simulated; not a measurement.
{"formula": "KInSiSe2S", "space_group": "C2/m", "property": "effective masses", "method": {"name": "r²SCAN+rVV10 without spin–orbit coupling or phonons, as the bare bands' conductivity masses, averaged over each edge's carriers at 300 K", "program": "The DFT code and BoltzTraP2 26.3.1", "known_error": "In our tests against HSE06 with spin–orbit coupling, r²SCAN's mean masses were 8% off for the electrons of 12 semiconductors and 13% off for the holes of nine, which were mostly too light."}, "notes": ["A carrier's mass is the harmonic mean over directions.", "The distance to the next band is the least at one k-point, among the states within 0.1 eV of the edge.", "Coordinates of k are in the reciprocal axes of the conventional cell.", "The remaining notes are on the crystal's structure and ground state.", "The gap in r²SCAN+rVV10 is typically 20 to 30% too narrow, by our tests."], "structure": {"cell": {"a": 12.748, "b": 6.695, "c": 9.455, "beta": 123.76}, "sites": [["K", "4i", 0.2202, 0, 0.835], ["In", "4i", 0.3857, 0, 0.599], ["Si", "4i", 0.1066, 0, 0.1775], ["Se", "4i", 0.0958, 0, 0.4048], ["Se", "4i", 0.306, 0, 0.2446], ["S", "4g", 0, 0.2416, 0]], "relaxed_in": "r²SCAN+rVV10", "starting_structure": "a calculated one from the Open Quantum Materials Database"}, "values": {"electron_mass_mₑ": 1.1, "electron_masses_by_direction_mₑ": {"along b": 0.75, "at 11° from a": 0.91, "at 11° from the normal to the ab plane": 2.4}, "electron_density_of_states_mass_mₑ": 1.5, "effective_density_of_conduction_states_at_300_K_per_cm3": 4.7e+19, "conduction_bottom_at": "zone-boundary point k = (0, 0, 0.5)", "distance_to_the_next_conduction_band_eV": 0.68, "hole_mass_mₑ": 0.82, "hole_masses_by_direction_mₑ": {"along b": 0.33, "at 8° from [10−1]": 2.4, "at 12° from [101]": 5.3}, "hole_density_of_states_mass_mₑ": 2.6, "effective_density_of_valence_states_at_300_K_per_cm3": 1e+20, "valence_top_at": "zone-boundary point k = (0.5, 0.5, 0)", "distance_to_the_next_valence_band_eV": 0.16}, "ground_state": {"method": "r²SCAN+rVV10", "program": "dft", "energy_above_hull_meV_per_atom": 87, "magnetic_order": "none"}, "run_times": {"this_property": ["r²SCAN+rVV10 single point with band energies, 6 runs (12 atoms, 36 k-points): from 7 s (bands at 65 k-points) to 23 s (bands at 320 k-points) on 16 vCPUs, summing to 88 s.", "r²SCAN+rVV10 single point with band energies (12 atoms, 36 k-points, bands at 1 k-point): 12 s on 4 vCPUs (Intel Xeon).", "BoltzTraP2, band interpolation and Boltzmann transport (12 atoms, 4 bands, 640 irreducible k-points): 25 s on 4 vCPUs (Intel Xeon).", "Together these used 26 vCPU-minutes."]}}